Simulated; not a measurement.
{"material": "amorphous Si₃₈Te₃₇Se₂₅", "family": "selector and phase-change alloys", "design": {"base": "Te", "second": "Se", "second_percent": 25, "third": "Si", "third_percent": 38, "fourth": null, "fourth_percent": 0}, "nominal_atomic_percent": {"Se": 25.0, "Si": 38.0, "Te": 37.0}, "method": "One cell of this glass, which learned potentials quenched from the melt and DFT then relaxed. One cell's values scatter about the glass's. The melts were cooled under a load, which was chosen to bring six trial glasses near their measured densities. So fast a quench leaves more disorder than a real glass has, and the composition may really crystallise or unmix. VASP then calculated the cells in r²SCAN+rVV10 at one k-point, without spin. A cell counts as relaxed if no force is over 0.15 eV/Å. A learned potential proposes how the ions follow a strain or a field, and directions in which it slides are pinned. That can leave one cell's modulus a fifth too high. The moduli are Voigt's averages, an upper bound. Neighbours are counted within 0.4 Å of the sum of their covalent radii but not across four-membered rings, and their means are over the atoms. The mean bond length averages each kind of bond's median. The formation energy is from the elements' crystals and molecules, whose runs had their own cutoff and k-meshes, with no correction. The electrons' responses are plain r²SCAN's. The spectrum is of independent electrons on a finer mesh, with the empty bands raised by HSE06's shift. Tauc's line is fitted where α is 100,000 to 400,000 per cm. The index is at 1550 nm, from that spectrum alone. The index leaves out the defects' absorption, below the Tauc gap or under 0.25 eV in r²SCAN. A nearly gapless cell's index can be a fifth from the others'.", "check_against_measurements": {"summary": "Against measurements on chalcogenide films and glasses, this method's mean error, and its root-mean-square error in a change, were: density 3% low and 4% (32 cases, and 1 with no value); Young's modulus 14% low and 20% (32 cases); index 7% high and 11% (18 cases); dielectric constant κ 4% high and 24% (8 cases, and 2 with no value); Tauc gap 22% low and 29% (27 cases). Over amorphous materials of all sorts, they were 1% high and 2% for 50 bond lengths, and 1% high and 13% for 53 coordination numbers. Between like materials the Tauc gap did no better than predicting no change. There were too few cases to judge dielectric constant κ. No formation energy or thermal conductivity was compared.", "properties": {"density": {"bar": "met", "least_change_taken_as_resolved": "10%"}, "Young's modulus": {"bar": "missed, with an error in a change of 20%, against a bar of 13% and 44% for predicting no change", "least_change_taken_as_resolved": "22%"}, "refractive index": {"bar": "missed, with an error in a change of 11%, against a bar of 3.5% and 22% for predicting no change", "least_change_taken_as_resolved": "13%"}, "mean bond length": {"bar": "missed, with an error in a change of 2.7% among films, against a bar of 2% and 22% for predicting no change", "least_change_taken_as_resolved": "4%"}, "mean coordination number": {"bar": "missed, with an error in a change of 13% (15% among films), against a bar of 10% and 69% for predicting no change", "least_change_taken_as_resolved": "17%"}}, "failed": {"Tauc gap, between like materials": "an error in a change of 29%, against a bar of 9% and 24% for predicting no change"}}, "atoms_in_the_cell": {"Se": 25, "Si": 38, "Te": 37}, "density_g_per_cm3": 3.802, "youngs_modulus_gpa": 15.296, "mean_coordination": 2.76, "mean_bond_length_angstrom": 2.432, "formation_energy_ev_per_atom": -0.141, "static_dielectric_constant": 7.883, "refractive_index": 2.524, "tauc_gap_ev": 1.587, "bulk_modulus_gpa": 11.55, "shear_modulus_gpa": 5.979, "electronic_dielectric_constant": 6.121, "hse06_gap_between_levels_at_gamma_ev": 1.775, "failures": [], "structure_from_the_learned_potential": {"cubic_cell_side_angstrom": 15.059, "positions_angstrom": {"Se": [[2.091, 13.453, 7.9], [11.349, 14.345, 14.9], [2.179, 6.765, 9.489], [7.89, 14.041, 14.257], [5.241, 3.286, 9.916], [5.23, 9.837, 9.66], [13.961, 2.262, 13.234], [5.63, 12.731, 6.513], [12.583, 9.695, 8.467], [10.367, 6.353, 7.69], [13.216, 1.891, 2.022], [1.037, 9.262, 1.64], [11.854, 7.941, 11.579], [3.268, 7.085, 3.995], [7.221, 6.207, 2.077], [2.951, 9.466, 6.887], [4.046, 12.909, 11.392], [0.436, 5.524, 2.595], [7.24, 13.01, 10.033], [14.796, 13.911, 0.421], [9.659, 5.535, 12.165], [7.11, 0.805, 8.077], [9.002, 0.436, 2.567], [6.154, 4.809, 13.283], [0.125, 6.787, 6.295]], "Si": [[8.388, 9.436, 11.578], [0.052, 3.771, 8.619], [13.716, 11.257, 11.66], [7.323, 8.894, 9.535], [1.418, 5.8, 13.955], [7.49, 1.184, 13.646], [1.947, 7.188, 2.134], [1.199, 2.263, 12.969], [14.573, 2.689, 0.348], [10.794, 4.477, 6.414], [9.784, 7.8, 12.559], [5.324, 14.275, 9.893], [11.988, 10.032, 10.651], [14.739, 9.111, 9.087], [7.674, 13.988, 1.449], [13.142, 13.197, 14.052], [12.937, 14.746, 1.418], [14.812, 5.034, 0.45], [1.396, 5.532, 7.72], [1.192, 0.445, 7.356], [5.821, 11.552, 11.084], [0.706, 8.903, 6.959], [4.357, 1.145, 6.587], [3.819, 2.813, 8.184], [1.69, 2.083, 9.014], [9.861, 13.593, 3.572], [7.154, 14.45, 6.373], [8.352, 4.914, 13.929], [3.139, 9.281, 4.616], [8.334, 6.296, 4.056], [9.048, 6.25, 0.679], [13.382, 2.704, 7.314], [3.986, 12.176, 2.477], [5.778, 1.293, 10.973], [0.108, 7.146, 10.403], [1.247, 10.275, 3.688], [9.099, 7.829, 6.454], [4.296, 14.16, 7.745]], "Te": [[9.549, 13.725, 6.059], [8.861, 2.728, 0.04], [4.997, 1.372, 13.386], [10.134, 8.073, 4.172], [1.831, 12.724, 3.626], [11.019, 2.73, 8.23], [6.793, 6.42, 9.381], [5.209, 10.265, 3.536], [9.617, 8.568, 14.975], [5.791, 6.95, 11.941], [13.296, 13.735, 11.612], [8.284, 1.472, 11.305], [6.763, 7.013, 5.882], [3.583, 4.845, 6.716], [8.838, 9.927, 7.774], [13.365, 10.693, 14.089], [11.151, 5.19, 1.66], [6.734, 10.493, 13.186], [1.822, 0.626, 11.111], [6.171, 1.13, 4.747], [13.671, 5.102, 10.234], [9.122, 3.956, 4.57], [12.39, 13.416, 3.514], [13.008, 4.099, 5.242], [2.182, 1.307, 5.221], [0.554, 7.9, 12.807], [2.306, 4.33, 12.128], [8.549, 11.815, 2.306], [0.833, 10.892, 10.448], [1.907, 1.875, 0.309], [14.382, 10.26, 5.315], [3.427, 6.485, 0.245], [12.818, 6.395, 14.798], [5.183, 14.512, 2.198], [13.76, 0.202, 7.169], [4.227, 12.652, 0.071], [10.003, 11.386, 11.277]]}}, "structure_relaxed_by_dft": {"cubic_cell_side_angstrom": 15.023, "positions_angstrom": {"Se": [[2.056, 13.367, 7.775], [11.366, 14.275, 14.963], [2.208, 6.72, 9.422], [7.918, 14.035, 14.265], [5.214, 3.278, 9.861], [5.197, 9.743, 9.68], [13.971, 2.252, 13.205], [5.562, 12.694, 6.409], [12.576, 9.606, 8.429], [10.293, 6.329, 7.727], [13.221, 1.892, 2.056], [0.986, 9.263, 1.701], [11.857, 7.945, 11.576], [3.253, 7.093, 4.014], [7.224, 6.213, 2.071], [3.01, 9.43, 6.912], [3.983, 12.838, 11.257], [0.418, 5.509, 2.613], [7.171, 12.969, 9.898], [14.802, 13.781, 0.554], [9.602, 5.532, 12.119], [7.008, 0.856, 8.011], [8.995, 0.478, 2.617], [6.087, 4.803, 13.227], [0.154, 6.779, 6.223]], "Si": [[8.384, 9.426, 11.524], [0.079, 3.745, 8.581], [13.691, 11.224, 11.628], [7.306, 8.84, 9.512], [1.391, 5.782, 13.924], [7.453, 1.183, 13.605], [1.908, 7.194, 2.168], [1.24, 2.231, 12.924], [14.57, 2.678, 0.362], [10.749, 4.492, 6.415], [9.769, 7.795, 12.509], [5.239, 14.226, 9.795], [11.98, 10.011, 10.603], [14.727, 9.054, 9.073], [7.65, 14.011, 1.484], [13.161, 13.141, 14.1], [12.961, 14.704, 1.498], [14.77, 5.018, 0.469], [1.399, 5.495, 7.652], [1.177, 0.424, 7.318], [5.797, 11.518, 11.012], [0.765, 8.855, 6.973], [4.316, 1.154, 6.526], [3.804, 2.808, 8.125], [1.704, 2.055, 8.951], [9.834, 13.619, 3.647], [7.07, 14.426, 6.33], [8.28, 4.927, 13.873], [3.16, 9.291, 4.633], [8.344, 6.271, 4.036], [9.025, 6.234, 0.649], [13.364, 2.699, 7.321], [4.025, 12.14, 2.489], [5.713, 1.255, 10.874], [0.146, 7.1, 10.358], [1.268, 10.287, 3.729], [9.071, 7.823, 6.459], [4.235, 14.118, 7.651]], "Te": [[9.484, 13.758, 6.121], [8.849, 2.728, 15.018], [4.954, 1.282, 13.299], [10.216, 7.969, 4.213], [1.893, 12.718, 3.676], [10.99, 2.74, 8.217], [6.729, 6.383, 9.337], [5.264, 10.253, 3.588], [9.616, 8.551, 14.931], [5.697, 6.955, 11.893], [13.318, 13.717, 11.67], [8.228, 1.384, 11.25], [6.746, 7.014, 5.826], [3.6, 4.829, 6.64], [8.736, 9.95, 7.71], [13.323, 10.641, 14.063], [11.096, 5.148, 1.661], [6.774, 10.546, 13.129], [1.874, 0.617, 11.044], [6.122, 1.14, 4.664], [13.668, 5.057, 10.182], [9.082, 3.92, 4.588], [12.358, 13.474, 3.64], [12.975, 4.11, 5.257], [2.115, 1.346, 5.176], [0.543, 7.872, 12.758], [2.338, 4.316, 12.12], [8.509, 11.844, 2.38], [0.832, 10.884, 10.396], [1.935, 1.835, 0.314], [14.407, 10.293, 5.396], [3.376, 6.546, 0.251], [12.791, 6.382, 14.773], [5.119, 14.521, 2.139], [13.714, 0.203, 7.18], [4.208, 12.557, 0.079], [9.984, 11.377, 11.198]]}}, "run_times": ["melt and quench on a learned NEP in LAMMPS, and an anneal on PET-MAD-S 1.6, 6 runs (100 atoms): 697 to 764 s each on 4 vCPUs (AMD EPYC).", "r²SCAN+rVV10 relaxation in VASP, 6 runs (100 atoms): 207 to 1,404 s each on 16 vCPUs (AMD EPYC, Intel Xeon).", "r²SCAN response to a field in VASP, 4 runs (100 atoms): 1,124 to 1,487 s each on 16 vCPUs (Intel Xeon).", "r²SCAN+rVV10 force constants in VASP, 4 runs (100 atoms): 424 to 821 s each on 16 vCPUs (AMD EPYC).", "r²SCAN+rVV10 elastic constants in VASP, 6 runs (100 atoms): 820 to 1,220 s each on 16 vCPUs (AMD EPYC, Intel Xeon).", "HSE06 levels in VASP, 4 runs (100 atoms): 105 to 187 s each on 16 vCPUs (AMD EPYC, Intel Xeon).", "r²SCAN optical spectrum in VASP, 4 runs (100 atoms): 370 to 705 s each on 16 vCPUs (AMD EPYC)."]}